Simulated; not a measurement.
{"formula": "Pb3O2(SeO3)", "space_group": "Cmc2_1", "property": "band gap under pressure", "method": {"name": "r²SCAN+rVV10, from cells of slightly less and more volume with the shape and atoms relaxed, at 0 K", "program": "dft", "known_error": "In our tests of r²SCAN on nine mostly stiff crystals without moments, the gap's dE/d ln V was on average 1.0 eV from the measured one and its dE/dP 7 meV per GPa, though a soft crystal's error per GPa can be many times that."}, "notes": ["Its molecules, chains or layers are only weakly bound to one another, so the modulus, and any slope per GPa, is rough.", "The slopes leave out spin–orbit coupling, which can change them.", "The remaining notes are on the crystal's structure and ground state.", "The gap in r²SCAN+rVV10 is typically 20 to 30% too narrow, by our tests.", "With spin–orbit coupling a gap in r²SCAN+rVV10 is usually too narrow, so it needn't be nearer the real one than the gap without."], "caution": "Some of these results are doubtful; see the notes after them.", "values": {"gap_slope_with_pressure_meV_per_GPa": null, "gap_slope_with_log_volume_eV": null, "least_direct_gap_slope_with_log_volume_eV": null, "hydrostatic_bulk_modulus_GPa": 37.5}, "structure": {"cell": {"a": 10.523, "b": 10.64, "c": 5.728}, "sites": [["Pb", "4a", 0, 0.1182, 0], ["Pb", "8b", 0.2469, 0.1146, 0.4993], ["Se", "4a", 0, 0.3721, 0.5542], ["O", "4a", 0, 0.2198, 0.4664], ["O", "8b", 0.1284, 0.4308, 0.4063], ["O", "8b", 0.134, 0.0026, 0.2364]], "relaxed_in": "r²SCAN+rVV10", "starting_structure": "a measured one from the Crystallography Open Database"}, "ground_state": {"method": "r²SCAN+rVV10", "program": "dft", "energy_above_hull_meV_per_atom": 0, "band_gap_eV": 3.0, "band_gap_with_spin_orbit_eV": 2.78, "magnetic_order": "none"}, "notes_on_the_results": {"notes": ["With 2% less and more volume (steps of 0.02 in ln V), and the shape and atoms relaxed, the pressure changes by +0.80 and −0.70 GPa, which is a bulk modulus of 37.5 GPa. Each 1% of volume changes a by 0.13%, b by 0.61% and c by 0.26%.", "The r²SCAN+rVV10 gap changes by −71 meV when squeezed and by −7 meV when stretched. Those make no single slope. The squeezed side alone gives a dE/d ln V of 3.56 eV and the stretched side −0.33, and neither counts as a result.", "The least direct gap changes by −74 meV when squeezed and by −9 meV when stretched. Those make no single slope. The squeezed side alone gives a dE/d ln V of 3.68 eV and the stretched side −0.46, and neither counts as a result."]}, "run_times": {"this_property": ["r²SCAN+rVV10 relaxation in a fixed cell, 6 runs (18 atoms, 128 k-points): from 14 s (1 step) to 48 s (7 steps) on 16 vCPUs (AMD EPYC), summing to 2.9 min.", "r²SCAN+rVV10 single point with band energies, 3 runs (18 atoms, 36 k-points, bands at 39 k-points): 12 to 15 s each on 16 vCPUs (AMD EPYC), summing to 40 s.", "Together these used 57 vCPU-minutes."]}}